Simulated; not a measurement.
{"formula": "Cu2ZnGeSe4", "space_group": "I-42m", "property": "Seebeck coefficient against doping and temperature", "of": {"carriers": "electrons"}, "method": {"name": "Boltzmann equation at a constant relaxation time, on r²SCAN's bands with spin–orbit coupling", "program": "The DFT code and BoltzTraP2 26.3.1", "known_error": "In our tests on six undoped semimetals at 300 K, it had the wrong sign in four, and missed the measured coefficients by 9 to 177 μV/K. In our tests on 18 doped crystals with gaps under 1 eV in r²SCAN, it missed 76 measured coefficients by 24 μV/K in the median, and nine in ten by under 100."}, "notes": ["BoltzTraP2 interpolated the bands from 187 k-points that symmetry leaves distinct, and misses further points near the edges by about 1 meV.", "The undoped values hang on the gap, and the coefficient above all on the assumption that electrons and holes have the same relaxation time.", "Each mass is that of one parabolic band with as many electrons and the same conductivity or Seebeck coefficient. Those are of the electrons alone, and count the undoped crystal's own among them.", "The values without an axis are for grains of all orientations side by side.", "While one sign of carrier conducts, the coefficient depends on how the relaxation time changes with energy, and not on its length. The second set of values has scattering in proportion to the density of states, which in doped crystals missed measurements by more, nearly always falling short, and sometimes had the wrong sign.", "Doping only moves the Fermi level in the static crystal's bands, which is crude at 10²¹ per cm³. Phonon drag and polarons are left out, and whether the crystal can be so doped or so heated isn't calculated.", "The remaining notes are on the crystal's structure and ground state.", "r²SCAN puts Cu's and Ag's filled d levels too high, so such a compound's gap is typically 0.6 to 1.1 eV too narrow, and can close."], "caution": "Some of these results are doubtful; see the notes after them.", "structure": {"cell": {"a": 5.578, "c": 11.192}, "sites": [["Cu", "4d", 0, 0.5, 0.25], ["Zn", "2a", 0, 0, 0], ["Ge", "2b", 0, 0, 0.5], ["Se", "8i", 0.245, 0.245, 0.3709]], "relaxed_in": "r²SCAN", "starting_structure": "a calculated one from the Materials Project"}, "values": {"net_doping_per_cm3": [1e+18, 1e+19, 1e+20, 1e+21], "seebeck_coefficient_microvolt_per_K": {"300 K": [-118, -90, -63, null], "600 K": [-107, -160, -117, null], "900 K": [-77, -111, -153, null]}, "seebeck_coefficient_with_scattering_by_density_of_states_microvolt_per_K": {"300 K": [-41, 34, -6, null], "600 K": [-41, -2, 27, null], "900 K": [-30, -19, 26, null]}, "seebeck_coefficient_by_axis_microvolt_per_K": {"a": {"300 K": [-114, -90, -65, null], "600 K": [-109, -162, -121, null], "900 K": [-87, -121, -161, null]}, "c": {"300 K": [-127, -91, -59, null], "600 K": [-102, -155, -105, null], "900 K": [-53, -88, -132, null]}}, "conductivity_over_relaxation_time_1e18_per_ohm_m_s": {"300 K": [0.43, 2.0, 9.9, null], "600 K": [1.1, 1.8, 9.1, null], "900 K": [2.9, 3.1, 8.3, null]}, "conductivity_over_relaxation_time_by_axis_1e18_per_ohm_m_s": {"a": {"300 K": [0.47, 2.1, 11, null], "600 K": [1.2, 1.9, 9.8, null], "900 K": [3.0, 3.4, 9.1, null]}, "c": {"300 K": [0.36, 1.8, 8.6, null], "600 K": [0.98, 1.6, 7.7, null], "900 K": [2.5, 2.7, 6.7, null]}}, "undoped_seebeck_coefficient_microvolt_per_K": {"300 K": -108, "600 K": -93, "900 K": -73}, "undoped_seebeck_coefficient_with_scattering_by_density_of_states_microvolt_per_K": {"300 K": -87, "600 K": -46, "900 K": -31}, "undoped_seebeck_coefficient_by_axis_microvolt_per_K": {"a": {"300 K": -106, "600 K": -95, "900 K": -83}, "c": {"300 K": -112, "600 K": -88, "900 K": -49}}, "undoped_conductivity_over_relaxation_time_1e18_per_ohm_m_s": {"300 K": 0.23, "600 K": 1.1, "900 K": 2.8}, "undoped_conductivity_over_relaxation_time_by_axis_1e18_per_ohm_m_s": {"a": {"300 K": 0.25, "600 K": 1.1, "900 K": 3.0}, "c": {"300 K": 0.19, "600 K": 0.93, "900 K": 2.5}}, "undoped_carriers_of_each_sign_per_cm3": {"300 K": 4.7e+17, "600 K": 4.7e+18, "900 K": 2e+19}, "fermi_level_above_the_conduction_band_bottom_eV": {"300 K": [0.07, 0.19, 0.33, null], "600 K": [0.09, 0.14, 0.31, null], "900 K": [0.11, 0.13, 0.27, null]}, "conductivity_mass_in_electron_masses": {"300 K": [0.073, 0.14, 0.28, null], "600 K": [0.15, 0.19, 0.31, null], "900 K": [0.27, 0.28, 0.35, null]}, "seebeck_mass_in_electron_masses": {"300 K": [0.052, 0.15, 0.47, null], "600 K": [0.16, 0.21, 0.47, null], "900 K": [0.34, 0.36, 0.5, null]}, "highest_power_factor_over_relaxation_time_1e10_W_per_m_K2_s": {"300 K": 4.0, "600 K": 13, "900 K": 23}, "doping_at_that_power_factor_per_cm3": {"300 K": 8e+19, "600 K": 1e+20, "900 K": 3e+20}, "seebeck_coefficient_at_that_power_factor_microvolt_per_K": {"300 K": -69, "600 K": -102, "900 K": -115}, "with_a_coefficient_of_at_least_100_microvolt_per_K": {"highest_power_factor_over_relaxation_time_1e10_W_per_m_K2_s": {"300 K": 0.74}, "doping_at_that_power_factor_per_cm3": {"300 K": 2e+18}, "seebeck_coefficient_at_that_power_factor_microvolt_per_K": {"300 K": -100}}, "gap_of_these_bands_eV": 0.05}, "ground_state": {"method": "r²SCAN", "program": "dft", "energy_above_hull_meV_per_atom": 8, "magnetic_order": "none"}, "notes_on_the_results": {"notes": ["The undoped crystal's own electrons and holes change the coefficient by 10 μV/K or more up to 10¹⁸ per cm³ at 300 K, up to 10¹⁹ at 600 K and up to 10²⁰ at 900 K, and the second set's often at heavier doping and lower temperature too. Those values hang on the gap, and on giving electrons and holes the same relaxation time. r²SCAN usually makes a gap too narrow. HSE06 gives these bands a gap of 0.73 eV.", "The bands have a gap of 0.05 eV, against a gap of 0.09 eV without spin–orbit coupling. A narrow gap or an overlap can change much with the method, and these results with it.", "Within 0.3 eV of their bottom, the conduction bands have minima at Γ (one valley) and at the zone-boundary point k = (0.5, 0.5, 0) (2 valleys, 0.22 eV higher). Here k is in the reciprocal axes of the conventional cell. Valleys with a barrier of under 15 meV between them count as one.", "A null Seebeck coefficient at one doping is where the Fermi level would lie over 0.5 eV beyond the gap, which wasn't calculated.", "The highest power factor is sought among the dopings of 10¹⁷ to 10²¹ per cm³ that give the coefficient the carriers' own sign, and leave the Fermi level within 0.5 eV of the gap. At 300 K its coefficient is under 100 μV/K in size, so the carriers' own conduction of heat would leave a poor thermoelectric."]}, "run_times": {"this_property": ["r²SCAN+SOC single point with band energies, 4 runs (8 atoms, 288 k-points): from 61 s (bands at 78 k-points) to 89 s (bands at 30 k-points) on 16 vCPUs (AMD EPYC), summing to 4.9 min.", "BoltzTraP2, band interpolation and Boltzmann transport (8 atoms, 8 bands, 187 irreducible k-points): 9 s on 4 vCPUs (AMD EPYC).", "BoltzTraP2, band interpolation and search for valleys (8 atoms, 8 bands, 187 irreducible k-points): 10 s on 4 vCPUs (AMD EPYC).", "Together these used 80 vCPU-minutes."]}}